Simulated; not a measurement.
{"formula": "Cu2MnSnSe2S2", "space_group": "C2", "property": "band gap", "method": {"name": "HSE06, without phonons or spin–orbit coupling, but for the values that name the coupling", "program": "dft", "known_error": "In our tests on 44 magnetic insulators of 3d metals, HSE06 missed the measured gap, mostly an edge of absorption, by 0.7 eV on average, and was usually too wide."}, "notes": ["Whether the gap is direct is judged in the zone of the magnetic cell, which is twice as large as the crystal's primitive cell and folds its bands.", "HSE06 can hold up moments and open a false gap in a compound that is really a metal, as many with one d electron or a mixed valence are.", "That is with the moments along c, and is only an estimate, since a magnet's band edges may be other states in the two methods.", "The remaining notes are on the crystal's structure and ground state.", "r²SCAN can choose the wrong magnetic order, or give one to a crystal that really has none."], "values": {"band_gap_eV": 1.09, "gap_type": "direct", "least_direct_gap_eV": 1.09, "band_gap_with_spin_orbit_eV": 1.09}, "structure": {"cell": {"a": 12.428, "b": 5.614, "c": 5.63, "beta": 116.69}, "sites": [["Cu", "4c", 0.2503, 0, 0.2788], ["Mn", "2a", 0, 0.4815, 0], ["Sn", "2b", 0, 0.0066, 0.5], ["Se", "4c", 0.138, 0.746, 0.8919], ["S", "4c", 0.1333, 0.2512, 0.3821]], "relaxed_in": "r²SCAN", "starting_structure": "a calculated one from the Open Quantum Materials Database"}, "ground_state": {"method": "r²SCAN", "program": "dft", "energy_above_hull_meV_per_atom": 25, "band_gap_eV": 0.35, "band_gap_with_spin_orbit_eV": 0.34, "magnetic_order": "antiferromagnetic"}, "notes_on_the_results": {"notes": ["Spin–orbit coupling doesn't change the gap in r²SCAN on this structure, and so is taken not to change HSE06's.", "The coupling changes the ground state's gap, and its direct gaps on average, by so little that the bands are taken not to be inverted by it."]}, "run_times": {"this_property": ["HSE06 single point with band energies (16 atoms, 25 k-points, bands at 4 k-points, spin-polarised): 87 s on 16 vCPUs (AMD EPYC)."]}}